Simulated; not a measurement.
{"reaction": "Ru(Me-amd)2(CO)2 + H2 → RuH(Me-amd)(CO)2 + HMe-amd", "what": "Exchange of Me-amd in dicarbonylbis(N,N'-dimethylacetamidinato)ruthenium with H2, in the gas", "ligands": {"Me-amd": "N,N'-dimethylacetamidinato", "CO": "carbonyl"}, "about": "Each species is calculated as one uncharged molecule in vacuum, in its lowest form found, whatever its form in a real solid, liquid or vapour. Molecules are chosen to fill series, and some have never been made.", "series": ["Exchange of X in Ru(CO)2X2 with H2, in the gas"], "method": {"program": "The DFT code, in Gaussian basis sets, with all electrons and scalar relativity (X2C).", "structures": "Shapes, conformers and spins were searched with the learned potential OrbMol-v2. The lowest few of each spin were then relaxed in PBE0-D3(BJ), which also gave the harmonic vibrations. That used x2c-TZVPPall on C and H, and the energies' basis on other atoms.", "energies": "Single points on those structures, each with a search for lower electronic states, in x2c-TZVPPall (quadruple zeta from K on) with added diffuse functions, and with no counterpoise correction. Open shells are unrestricted, and so is a singlet where that lowers it. Each species has the spin that is lowest in ωB97M-V, which is the main method. ωB97M(2) is a double hybrid. Its second-order term can fail badly for a partly filled d shell, above all in the first row.", "CCSD(T)": "On restricted Hartree–Fock orbitals, in x2c-TZVPPall, plus MP2's change on going to x2c-QZVPPall with added diffuse functions. Hf to Hg instead have cc-pwCVTZ-PP and cc-pwCVQZ-PP, with core potentials. The valence is correlated, with any shells just under it, and the rest is frozen. It isn't extrapolated to a complete basis.", "thermal_terms": "An ideal gas at 1 bar, of rigid rotors with PBE0-D3(BJ)'s unscaled harmonic vibrations. The entropy of modes under about 100 cm⁻¹ is damped by Grimme's formula. Only one conformer counts, so entropies and free energies of floppy molecules are rough. All the methods share these terms, and the spin–orbit shift.", "charges_and_bond_orders": "Intrinsic charges and spin populations come from the DFT code's own form of intrinsic atomic orbitals, and bond orders are Wiberg–Mayer indices in similar orbitals.", "spin_orbit_coupling": "Its shift is that of self-consistent two-component PBE0, in a triple-zeta basis with spin–orbit core potentials on heavy atoms. A light degenerate radical has its first-order lowering instead, and a free F, Cl or Br atom has its hydride's shift plus that lowering (an atom's from the DFT code's built-in PBE atom)."}, "check_against_measurements": "This reaction counts as unchecked, as the check had too few cases like it. On 30 measured exchange enthalpies (nearly all the mean, per ligand, of replacing all of a centre's halides, methyls or hydrides with HF or water), ωB97M-V is off by a mean of 5 kJ/mol (11%), and passes the marks that were set beforehand.", "check_of_the_search": "Of 139 random reactions that were searched again, with 2.5 times the effort and other random starts, 0 of 263 species and 2 of 32 saddles came out over 4 kJ/mol lower. The largest fall in a barrier was 41 kJ/mol (13%). The reaction enthalpies moved by a mean of 0.1 kJ/mol (0.04%). That leaves out 1 whose repeat hadn't ended.", "products_less_reactants": {"enthalpy_at_298_K_kJ_per_mol": {"ωB97M-V": 50.8, "PBE0-D3(BJ)": 47.5, "r²SCAN-D4": 59.2, "ωB97M(2)": 68.3, "CCSD(T)": 61.6}, "agreement": "The 5 values agree on its sign. They span 21 kJ/mol, or 41% of ωB97M-V's.", "its_parts_kJ_per_mol": {"ωB97M-V electronic energy": 35.4, "spin–orbit shift": 0.0, "PBE0-D3(BJ) zero-point energy": 22.9, "heating to 298 K": -7.5}, "PBE0-D3(BJ)_entropy_at_298_K_J_per_mol_K": 74, "ωB97M-V_Gibbs_energy_at_1_bar_kJ_per_mol": {"298 K": 29, "500 K": 11, "700 K": -6}, "D3(BJ)_dispersion's_part_of_PBE0's_value_kJ_per_mol": 24.1}, "barrier": {"path": "One step, in the reactant's spin, in which one molecule of the co-reactant binds to the centre, and passes a hydrogen to the leaving ligand's donor atom. No other mechanism was searched, and one may be faster. Oxidative addition followed by reductive elimination, a common path on a centre with d electrons to spare, wasn't searched.", "search": "It's the lowest found in 24 tries with the learned potential OrbMol-v2, refined in PBE0-D3(BJ). Only the potential's own saddle, which lies close by, was followed downhill to both sides.", "check_against_measurements": "This kind of step is unchecked, as the check had no such case. A check on 9 measured activation energies (of β-hydride elimination from alkyls of B, Al and Ga, and of the decay of SiH4, Si2H6 and GeH4) missed its marks, as only 5 gave a saddle in PBE0. With ωB97M-V added for such saddles, 9 of the same cases give one, and ωB97M-V is off by a mean of 10 kJ/mol (6.3%), and most on Si2H6, whose saddle lies under its products. Its changes between like molecules are 83% off, and too few are clear for a verdict.", "from_the_separate_reactants_to_the_saddle_without_tunnelling": {"enthalpy_at_298_K_kJ_per_mol": {"ωB97M-V": 94.9, "PBE0-D3(BJ)": 92.6, "r²SCAN-D4": 88.7, "ωB97M(2)": 102.2, "CCSD(T)": 100.9}, "agreement": "The 5 values agree on its sign. They span 13 kJ/mol, or 14% of ωB97M-V's.", "its_parts_kJ_per_mol": {"ωB97M-V electronic energy": 91.6, "spin–orbit shift": -0.1, "PBE0-D3(BJ) zero-point energy": 10.8, "heating to 298 K": -7.4}, "PBE0-D3(BJ)_entropy_at_298_K_J_per_mol_K": -121, "ωB97M-V_Gibbs_energy_at_1_bar_kJ_per_mol": {"298 K": 131, "500 K": 154, "700 K": 177}, "D3(BJ)_dispersion's_part_of_PBE0's_value_kJ_per_mol": -5.6}, "saddle_in_PBE0-D3(BJ)": {"imaginary_wavenumber_cm⁻¹": 361, "breaking": [{"bond": "H–H", "length_Å": 0.777, "order": 0.86}, {"bond": "Ru–N", "length_Å": 2.788, "order": 0.06}], "forming": [{"bond": "N–H", "length_Å": 1.997, "order": 0.06}, {"bond": "Ru–H", "length_Å": 2.315, "order": 0.04}], "moving_hydrogen's_intrinsic_charge_e": 0.04, "centre's_intrinsic_charge_e": 0.81, "atoms_Å": "Ru 0.000 0.000 0.000; C -3.067 -1.020 -0.700; N -1.824 -0.369 -0.978; C -1.307 -0.186 -2.175; C -1.965 -0.567 -3.458; N -0.096 0.340 -2.073; C 0.836 0.472 -3.148; H -3.272 -0.937 0.367; H -3.048 -2.088 -0.943; H -3.904 -0.555 -1.233; H -1.571 -1.523 -3.811; H -1.775 0.176 -4.232; H -3.040 -0.672 -3.328; H 1.523 1.294 -2.939; H 0.338 0.693 -4.097; H 1.442 -0.432 -3.295; C -1.064 -3.971 0.574; N -0.659 -2.605 0.741; C -0.820 -1.983 1.870; C -1.373 -2.621 3.116; N -0.468 -0.695 1.893; C -0.528 0.095 3.091; H -0.827 -4.287 -0.446; H -2.145 -4.126 0.707; H -0.549 -4.671 1.246; H -2.131 -1.989 3.581; H -1.817 -3.588 2.895; H -0.581 -2.775 3.853; H -0.319 -0.492 3.989; H 0.222 0.886 3.048; H -1.502 0.585 3.233; C -0.440 1.696 0.396; O -0.728 2.776 0.642; C 1.767 0.365 0.495; O 2.845 0.615 0.774; H 1.185 -1.670 -1.079; H 0.744 -2.056 -0.570"}}, "repeat_with_ωB97M-V's_structures": {"reaction": {"enthalpy_at_298_K_kJ_per_mol": {"ωB97M-V": 50.2, "PBE0-D3(BJ)": 47.5, "r²SCAN-D4": 56.9, "ωB97M(2)": 64.8}, "change_from_the_first_kJ_per_mol": {"ωB97M-V electronic energy": 0.6, "zero-point energy": -0.8}}}, "rates": {"method": "Transition-state theory for this one path, with no tunnelling or recrossing, for a free precursor molecule in 100 Pa of the co-reactant. It's capped where the step or its reverse would outrun the collisions of hard spheres 5 Å across. Oxidative addition followed by reductive elimination, a common path on a centre with d electrons to spare, wasn't searched. It's the forward rate alone, in the high-pressure limit, so a small molecule at a reactor's pressure can be far slower, and a surface far faster. The rates aren't checked against measurements, and an error of 10 kJ/mol changes one 8-fold at 300 °C. The methods share their entropies, whose error can be tenfold too, and isn't in the spread.", "200 °C": {"log10_of_the_rate_per_s": {"ωB97M-V": -6.7, "PBE0-D3(BJ)": -6.4, "r²SCAN-D4": -6.0, "ωB97M(2)": -7.5, "CCSD(T)": -7.3}, "spread_across_methods_in_powers_of_ten": 1.5, "in_ωB97M-V": {"set_by": "the saddle", "ΔH_kJ_per_mol": 94, "log10_of_the_prefactor_of_exp(−ΔH/RT)_per_s": 3.7}}, "300 °C": {"log10_of_the_rate_per_s": {"ωB97M-V": -4.7, "PBE0-D3(BJ)": -4.5, "r²SCAN-D4": -4.2, "ωB97M(2)": -5.4, "CCSD(T)": -5.3}, "spread_across_methods_in_powers_of_ten": 1.2, "in_ωB97M-V": {"set_by": "the saddle", "ΔH_kJ_per_mol": 93, "log10_of_the_prefactor_of_exp(−ΔH/RT)_per_s": 3.8}}, "400 °C": {"log10_of_the_rate_per_s": {"ωB97M-V": -3.3, "PBE0-D3(BJ)": -3.1, "r²SCAN-D4": -2.8, "ωB97M(2)": -3.9, "CCSD(T)": -3.8}, "spread_across_methods_in_powers_of_ten": 1.0, "in_ωB97M-V": {"set_by": "the saddle", "ΔH_kJ_per_mol": 93, "log10_of_the_prefactor_of_exp(−ΔH/RT)_per_s": 3.9}}}, "species": [{"species": "Ru(Me-amd)2(CO)2", "name": "dicarbonylbis(N,N'-dimethylacetamidinato)ruthenium", "formula": "C10H18N4O2Ru", "spin": "singlet", "spins_tried": ["singlet", "triplet", "quintet"], "starts_relaxed": {"by the learned potential": 46, "by DFT, until clearly higher": 6}, "in_PBE0-D3(BJ)": {"bonds_to_the_centre": [{"ligand": "Me-amd", "count": 2, "binds": "by 2 of its 2 possible donor atoms", "distances_Å": {"Ru–N": [2.08, 2.122]}, "sum_of_those_bonds'_orders": 0.82, "ligand's_intrinsic_charge_e": -0.33}, {"ligand": "CO", "count": 2, "distances_Å": {"Ru–C": 1.857}, "bond_order": 1.08, "relaxed_force_constant_N_per_m": 326, "ligand's_intrinsic_charge_e": -0.08}], "angles_degrees": {"C–Ru–C": [91], "C–Ru–N": [94, 95, 104, 166], "N–Ru–N": [62, 85, 97, 153]}, "centre's_charge_e": {"intrinsic": 0.82, "Bader": 1.23}, "dipole_moment_D": 4.41, "highest_filled_level_eV": -5.48, "orbital_gap_eV": 5.08, "zero_point_energy_kJ_per_mol": 737.0, "entropy_at_298_K_J_per_mol_K": 647, "strongest_harmonic_infrared_bands_[cm⁻¹,km/mol]": [[1587, 193], [1634, 474], [2054, 938], [2120, 824], [2978, 197]], "atoms_Å": "Ru 0.000 0.000 0.000; C -3.238 -0.487 -0.492; N -1.920 -0.121 -0.896; C -1.414 -0.320 -2.102; C -2.219 -0.710 -3.298; N -0.107 -0.152 -2.072; C 0.818 -0.254 -3.153; H -3.574 0.169 0.314; H -3.287 -1.518 -0.111; H -3.964 -0.405 -1.307; H -2.484 -1.769 -3.248; H -1.673 -0.542 -4.224; H -3.146 -0.138 -3.336; H 1.443 0.643 -3.207; H 0.322 -0.372 -4.120; H 1.490 -1.108 -3.018; C -0.545 -3.254 -0.288; N -0.283 -2.056 0.441; C -0.730 -1.798 1.659; C -1.351 -2.814 2.560; N -0.571 -0.518 1.932; C -0.904 0.172 3.135; H 0.265 -3.442 -0.995; H -1.475 -3.192 -0.872; H -0.626 -4.131 0.362; H -2.369 -3.040 2.231; H -0.781 -3.743 2.535; H -1.398 -2.467 3.589; H -0.053 0.764 3.483; H -1.737 0.866 2.975; H -1.190 -0.507 3.943; C 0.018 1.857 0.016; O 0.008 3.001 0.065; C 1.821 -0.039 0.364; O 2.950 -0.076 0.546"}}, {"species": "H2", "name": "hydrogen", "formula": "H2", "smiles": "[H][H]", "spin": "singlet"}, {"species": "RuH(Me-amd)(CO)2", "name": "dicarbonyl(N,N'-dimethylacetamidinato)hydridoruthenium", "formula": "C6H10N2O2Ru", "spin": "singlet", "spins_tried": ["singlet", "triplet", "quintet"], "starts_relaxed": {"by the learned potential": 38, "by DFT, until clearly higher": 6}, "in_PBE0-D3(BJ)": {"bonds_to_the_centre": [{"ligand": "H", "count": 1, "distances_Å": {"Ru–H": 1.54}, "bond_order": 0.9, "relaxed_force_constant_N_per_m": 290, "ligand's_intrinsic_charge_e": 0.0}, {"ligand": "Me-amd", "count": 1, "binds": "by 2 of its 2 possible donor atoms", "distances_Å": {"Ru–N": [2.121, 2.124]}, "sum_of_those_bonds'_orders": 0.74, "ligand's_intrinsic_charge_e": -0.38}, {"ligand": "CO", "count": 2, "distances_Å": {"Ru–C": 1.857}, "bond_order": 1.1, "relaxed_force_constant_N_per_m": 332, "ligand's_intrinsic_charge_e": -0.08}], "angles_degrees": {"C–Ru–C": [90], "C–Ru–H": [85], "C–Ru–N": [104, 166], "H–Ru–N": [97, 98], "N–Ru–N": [62]}, "centre's_charge_e": {"intrinsic": 0.55, "Bader": 0.91}, "dipole_moment_D": 4.27, "highest_filled_level_eV": -5.82, "orbital_gap_eV": 3.91, "zero_point_energy_kJ_per_mol": 413.6, "entropy_at_298_K_J_per_mol_K": 492, "strongest_harmonic_infrared_bands_[cm⁻¹,km/mol]": [[1431, 115], [1574, 235], [2061, 1063], [2128, 745], [2997, 205]], "atoms_Å": "Ru 0.000 0.000 0.000; H -1.220 -0.671 -0.659; C 2.012 -1.017 -2.468; N 1.500 -0.993 -1.130; C 1.568 -2.011 -0.285; C 2.273 -3.299 -0.541; N 0.881 -1.747 0.820; C 0.617 -2.720 1.838; H 3.036 -1.402 -2.516; H 2.033 0.000 -2.860; H 1.394 -1.617 -3.149; H 1.544 -4.071 -0.803; H 2.984 -3.211 -1.360; H 2.798 -3.636 0.353; H 1.515 -3.281 2.120; H 0.256 -2.215 2.734; H -0.150 -3.447 1.541; C -0.462 1.462 -1.048; O -0.756 2.338 -1.723; C -1.216 0.541 1.294; O -1.984 0.838 2.089"}}, {"species": "HMe-amd", "name": "N,N'-dimethylacetamidine", "formula": "C4H10N2", "smiles": "CN=C(C)NC", "spin": "singlet"}], "run_times": ["search over shapes, conformers and spins, with the learned potential OrbMol-v2, 4 runs (2 to 35 atoms): 10 to 679 s each on 4 vCPUs (AMD EPYC).", "PBE0-D3(BJ) relaxations and vibrations, in the DFT code (35 atoms): 1,843 s on 16 vCPUs (AMD EPYC).", "single points in four functionals, with PBE0's charges and bond orders, in the DFT code, 3 runs (35 to 37 atoms): 294 to 1,060 s each on 16 vCPUs (AMD EPYC, Intel Xeon).", "PBE0-D3(BJ) relaxations and vibrations, in the DFT code, 2 runs (2 to 16 atoms): 3 to 44 s each on 4 vCPUs (AMD EPYC).", "single points in four functionals, with PBE0's charges and bond orders, in the DFT code, 4 runs (2 to 16 atoms): 7 to 63 s each on 4 vCPUs (AMD EPYC).", "PBE0-D3(BJ) relaxations and vibrations, in the DFT code (21 atoms): 1,136 s on 8 vCPUs (Intel Xeon).", "single points in four functionals, with PBE0's charges and bond orders, in the DFT code, 2 runs (21 atoms): 189 to 454 s each on 8 vCPUs (AMD EPYC, Intel Xeon).", "PBE0 single points without and with spin–orbit coupling, in the DFT code, 2 runs (35 to 37 atoms): 33 s each on 16 vCPUs (AMD EPYC).", "CCSD(T) in a triple-zeta basis, and MP2 in a quadruple-zeta one, in the DFT code, 3 runs (21 to 37 atoms): 33 to 233 s each on one H200.", "PBE0 single points without and with spin–orbit coupling, in the DFT code, 2 runs (2 to 16 atoms): 3 to 6 s each on 4 vCPUs (AMD EPYC).", "CCSD(T) in a triple-zeta basis, and MP2 in a quadruple-zeta one, in the DFT code (2 atoms): 3 s on 4 vCPUs (AMD EPYC).", "PBE0 single points without and with spin–orbit coupling, in the DFT code (21 atoms): 18 s on 8 vCPUs (AMD EPYC).", "CCSD(T) in a triple-zeta basis, and MP2 in a quadruple-zeta one, in the DFT code (16 atoms): 42 s on 16 vCPUs (AMD EPYC).", "search for the saddle point, with the learned potential OrbMol-v2 (37 atoms): 1,606 s on 4 vCPUs (AMD EPYC).", "PBE0-D3(BJ) saddle search and vibrations, in the DFT code (37 atoms): 452 s on 16 vCPUs (AMD EPYC).", "ωB97M-V relaxation and vibrations, in the DFT code (35 atoms): 747 s on 32 vCPUs (AMD EPYC).", "ωB97M-V relaxation and vibrations, in the DFT code (2 atoms): 6 s on 4 vCPUs (AMD EPYC).", "ωB97M-V relaxation and vibrations, in the DFT code (21 atoms): 449 s on 16 vCPUs (AMD EPYC).", "ωB97M-V relaxation and vibrations, in the DFT code (16 atoms): 352 s on 8 vCPUs (Intel Xeon)."]}